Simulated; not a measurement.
{"formula": "Cu2Sb", "space_group": "P4/nmm", "property": "Raman spectrum", "method": {"name": "harmonic modes at Γ, from force constants by perturbation theory in r²SCAN", "program": "The DFT code, with our own scripts for the modes and their symmetries", "known_error": "In our tests on 8 metals, half of 23 measured Raman lines were met within 2.1%, but three were 13 to 15% off."}, "notes": ["Only a few kinds of bond are examined in naming a mode's motion, so it may also stretch others.", "The lines' areas aren't calculated.", "The k-points can move a metal's low modes far: in our tests a denser mesh raised one by half in one metal, and made a large imaginary one real in another.", "The values leave out spin–orbit coupling."], "caution": "Some of these results are doubtful; see the notes after them.", "values": {"lines_allowed_by_symmetry": 6, "strongest_line_cm-1": null, "strongest_line_percent_of_area": null, "strongest_line_efficiency_1e-9_per_cm_per_sr": null, "total_efficiency_1e-9_per_cm_per_sr": null, "lines": [{"frequency_cm-1": 76, "symmetry": "Eg", "kinetic_energy_and_motion": "Cu 78%, Sb 22%"}, {"frequency_cm-1": 86, "symmetry": "Eg", "kinetic_energy_and_motion": "Sb 60%, Cu 40%"}, {"frequency_cm-1": 123, "symmetry": "A1g", "kinetic_energy_and_motion": "Cu 58%, Sb 42%"}, {"frequency_cm-1": 154, "symmetry": "B1g", "kinetic_energy_and_motion": "Cu 100%"}, {"frequency_cm-1": 175, "symmetry": "A1g", "kinetic_energy_and_motion": "Sb 58%, Cu 42%"}, {"frequency_cm-1": 180, "symmetry": "Eg", "kinetic_energy_and_motion": "Cu 82%, Sb 18%; stretches Cu–Sb"}], "optical_modes_by_where_symmetry_allows_them": {"Raman": "2A1g + B1g + 3Eg", "infrared": "2A2u + 2Eu"}}, "structure": {"origin_choice": 2, "cell": {"a": 3.999, "c": 6.057}, "sites": [["Cu", "2a", 0.75, 0.25, 0], ["Cu", "2c", 0.25, 0.25, 0.2654], ["Sb", "2c", 0.25, 0.25, 0.7016]], "relaxed_in": "r²SCAN", "starting_structure": "a measured one from the Crystallography Open Database"}, "ground_state": {"method": "r²SCAN", "program": "dft", "energy_above_hull_meV_per_atom": 31, "magnetic_order": "none"}, "notes_on_the_results": {"notes": ["In r²SCAN the crystal has no gap, so any laser would be in resonance.", "A separate calculation of its harmonic spectrum, by frozen waves, found no imaginary mode at its own wavevectors."]}, "run_times": {"this_property": ["r²SCAN DFPT Γ-point phonons with their ground state (6 atoms, 968 k-points): 4.5 min on 16 vCPUs (Intel Xeon)."]}}